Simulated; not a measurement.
{"formula": "YbGa2", "space_group": "P6_3/mmc", "property": "Bader charges", "method": {"name": "r²SCAN, with Bader's analysis of the density", "program": "our DFT code", "known_error": "In our tests on over 100 crystals, our DFT code's and VASP's mean charges of an element differed by 0.01 e in the median, and by about 0.3 e at most, in perchlorates, where our DFT code's match a calculation with all the electrons."}, "notes": ["A Bader charge is not an oxidation state: in a salt it's usually smaller, and in an alloy it also counts how the atoms share the space.", "Our own script averages the atoms' charges, and gives any maximum of the density on a bond between two like atoms of a non-metal or metalloid to those atoms.", "Electrons between the atoms, as in an electride, count as an atom's unless the density has a maximum there.", "The values leave out spin–orbit coupling.", "The remaining notes are on the crystal's structure and ground state.", "r²SCAN binds trivalent Yb too weakly, by about 0.6 eV for each Yb atom beyond its usual error, and divalent YbCl₂ by 0.4, in our tests against measurement. It also puts Yb's filled 4f levels too high, which narrows the gap of a compound of divalent Yb or closes it."], "caution": "The crystal's structure or ground state is in some doubt; see the notes after the results.", "structure": {"cell": {"a": 4.41, "c": 7.156}, "sites": [["Yb", "2b", 0, 0, 0.25], ["Ga", "4f", "1/3", "2/3", 0.0401]], "relaxed_in": "r²SCAN", "starting_structure": "a measured one from the Crystallography Open Database"}, "values": {"mean_charges_e": {"Yb": 1.29, "Ga": -0.65}, "mean_basin_volumes_Å3": {"Yb": 16.6, "Ga": 21.9}}, "ground_state": {"method": "r²SCAN", "program": "our DFT code", "energy_above_hull_meV_per_atom": 0, "magnetic_order": "none"}, "notes_on_the_results": {"notes": ["The remaining notes are on the crystal's structure and ground state.", "Only estimates put some other structures of this formula higher, so one may still be lower. They rest partly on a stored DFT result in VASP's r²SCAN, shifted by a fit to the scale of our DFT code's r²SCAN, and partly on a structure that a learned potential relaxed, and DFT didn't.", "Spin–orbit coupling takes the ground state's density of states at the Fermi level from 0.29 to 1.92 per eV per atom. So large a change may come from a sharp peak, and is then unreliable."]}, "run_times": {"this_property": ["Our DFT code, r²SCAN single point with Bader charges (6 atoms, 847 k-points): 16 s on 4 vCPUs (AMD EPYC)."]}}